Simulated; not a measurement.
{"formula": "Ge2SiSe6", "space_group": "C2/c", "property": "band gap", "method": {"name": "HSE06, without phonons or spin–orbit coupling, but for the values that name the coupling", "program": "dft", "known_error": "In our tests on 150 semiconductors to which it gave 1 to 4 eV, HSE06 missed the measured gap by 0.3 eV on average, and was up to about 1 eV too narrow in ionic ones."}, "notes": ["Coordinates of k are in the reciprocal axes of the conventional cell."], "values": {"band_gap_eV": 1.99, "gap_type": "direct", "valence_top_at": "zone-boundary point k = (0, 1, 0)", "conduction_bottom_at": "zone-boundary point k = (0, 1, 0)", "least_direct_gap_eV": 1.99, "band_gap_with_spin_orbit_eV": 1.99}, "structure": {"cell": {"a": 13.059, "b": 13.3, "c": 6.125, "beta": 115.54}, "sites": [["Ge", "8f", 0.2129, 0.0855, 0.3694], ["Si", "4e", 0, 0.301, 0.25], ["Se", "8f", 0.0974, 0.4013, 0.5819], ["Se", "8f", 0.1134, 0.2216, 0.1092], ["Se", "8f", 0.1529, 0.0737, 0.6799]], "relaxed_in": "r²SCAN+rVV10", "starting_structure": "a calculated one from the Alexandria database"}, "ground_state": {"method": "r²SCAN+rVV10", "program": "dft", "energy_above_hull_meV_per_atom": 51, "band_gap_eV": 1.39, "magnetic_order": "none"}, "notes_on_the_results": {"notes": ["Spin–orbit coupling doesn't change the gap in r²SCAN on this structure, and so is taken not to change HSE06's."]}, "run_times": {"this_property": ["HSE06 single point with band energies (18 atoms, 36 k-points, bands at 6 k-points): 50 s on 32 vCPUs (AMD EPYC).", "r²SCAN single point (18 atoms, 24 k-points): 14 s on 4 vCPUs (AMD EPYC).", "r²SCAN single point (18 atoms, 90 k-points): 16 s on 16 vCPUs (AMD EPYC).", "r²SCAN single point with band energies, 2 runs (18 atoms, 24 k-points): 13 s (bands at 32 k-points) and 14 s (bands at 69 k-points) on 16 vCPUs (AMD EPYC).", "r²SCAN single point with band energies (18 atoms, 24 k-points, bands at 10 k-points): 27 s on 4 vCPUs (AMD EPYC).", "r²SCAN+SOC single point with band energies (18 atoms, 24 k-points, with a search for the band edges over many further k-points): 24 s on 16 vCPUs (AMD EPYC).", "Together these used 47 vCPU-minutes.", "Of these, the runs added for a study of the band edges with spin–orbit coupling (methods run: r²SCAN, r²SCAN+SOC) used 21 vCPU-minutes.", "A calculation may also rest on runs that weren't added for it."]}}